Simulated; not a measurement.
{"formula": "SrPb2O2Se", "space_group": "P2_1/m", "property": "refractive index and optical absorption", "method": {"name": "r²SCAN by independent particles, moved to HSE06's gap, without excitons, local fields, phonons or spin–orbit coupling", "program": "dft", "known_error": "In our tests on 54 crystals with direct gaps over 1.2 eV, it missed the refractive index measured below the gap by 3% on average, while Abbe numbers were about a quarter too high, and absorption near the edge was often only half the measured."}, "notes": ["If p, d or f levels of Pb form a band edge, spin–orbit coupling mixes them, which can brighten a weak or forbidden transition, though not one that parity forbids, and can shrink the spread between polarisations.", "The onsets share the error of HSE06's gap. In our tests on 56 compounds of Tl, Pb or Bi, HSE06 without spin–orbit coupling missed the measured gap by 0.5 eV on average, and was usually too wide.", "Coordinates of k are in the reciprocal axes of the conventional cell.", "The remaining notes are on the crystal's structure and ground state.", "The gap in r²SCAN is typically 20 to 30% too narrow, by our tests.", "With spin–orbit coupling a gap in r²SCAN is usually too narrow, so it needn't be nearer the real one than the gap without."], "caution": "Some of these results are doubtful; see the notes after them.", "values": {"refractive_index_at_long_wavelengths": 2.52, "electronic_permittivity": 6.33, "refractive_index_at_589_nm": 2.77, "refractive_index_at_589_nm_by_polarisation": {"along b": 2.61, "nearly perpendicular to the bc plane": 2.82, "at 9° from c": 2.87}, "birefringence_at_long_wavelengths": 0.173, "birefringence_at_589_nm": 0.259, "abbe_number": 6.5, "onset_of_direct_absorption_at_1_per_μm_eV": 2.82, "onset_above_band_gap_eV": 0.22, "onset_of_direct_absorption_at_10_per_μm_eV": 2.99, "direct_absorption_at_589_nm_per_μm": 0, "efficiency_of_an_ideal_solar_cell_0.5_μm_thick_by_direct_absorption_percent": 6.2}, "structure": {"cell": {"a": 7.047, "b": 6.002, "c": 7.067, "beta": 109.11}, "sites": [["Sr", "2e", 0.1679, 0.25, 0.4565], ["Pb", "2e", 0.0772, 0.25, 0.9215], ["Pb", "2e", 0.6306, 0.25, 0.1487], ["O", "4f", 0.1304, 0.5039, 0.7206], ["Se", "2e", 0.6571, 0.25, 0.7298]], "relaxed_in": "r²SCAN", "starting_structure": "a calculated one from the Alexandria database"}, "ground_state": {"method": "r²SCAN", "program": "dft", "energy_above_hull_meV_per_atom": 0, "magnetic_order": "none"}, "notes_on_the_results": {"notes": ["Every transition is moved up by 0.34 eV, which makes the least direct gap 2.78 eV, as in HSE06. The band gap in HSE06 is 2.61 eV, and without phonons nothing is absorbed between the two.", "The transition across r²SCAN's least direct gap, at a point near k = (0.5, 0.18, −0.5), is weak: its Kane energy 2|p|²/m is 0.06 eV, as a mean over polarisations. The first transition at that point whose mean Kane energy is 1 eV or more lies 0.30 eV higher.", "Some polarisation reaches 1 per μm at 2.81 eV, and at 2.92 eV all of them do, a spread of 0.11 eV. The first polarisation lies at 6° from c and the last nearly perpendicular to the bc plane, 88° apart.", "Up to 10 eV, the mean ε₂, smoothed by 0.1 eV, has a peak of 9.8 at 4.2 eV.", "Sunlight (AM1.5G) offers 5.0 mA/cm² above the band gap of 2.61 eV, of which a film 500 nm thick on a mirror, with no reflection at its front, absorbs 3.0 by direct transitions. With only the radiative loss of a perfect absorber with that gap, a film's efficiency would be 6.2%.", "Spin–orbit coupling, which is left out, narrows the least direct gap by 0.27 eV, and may move the onsets by as much. The Abbe number would be lower, with the edge so near to blue light."]}, "run_times": {"this_property": ["HSE06 single point with band energies (12 atoms, 36 k-points, bands at 9 k-points): 21 s on 16 vCPUs (Intel Xeon).", "r²SCAN single point with independent-particle optics (12 atoms, 64 k-points, 129 bands, k·p interpolation between the k-points): 72 s on 4 vCPUs (Intel Xeon).", "r²SCAN single point with independent-particle optics (12 atoms, 64 k-points, 1 k-point for the optics, 31 empty bands): 26 s on 4 vCPUs (Intel Xeon).", "Together these used 12 vCPU-minutes."]}}